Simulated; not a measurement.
{"material": "amorphous SiO₂/largely crystalline HfO₂ with an oxide layer of 75% U and 25% Be", "family": "dipole layers between amorphous silica and largely crystalline hafnia", "design": {"dopant": "Be", "codopant": "U", "share": 75}, "added_cations_1e14_per_cm2": {"Be": 1.81, "U": 5.44}, "method": "Learned potentials made this structure. NEP89 quenched the two films, and PET-MAD relaxed them, and then, with every mass set to 25 u, melted the middle of the stack at 5000 K, held it at 3200 K for 4.5 ps, cooled it to 1400 K in 9 ps and then to 100 K, and relaxed it. r²SCAN at 500 eV (PAW, Γ point, dipole correction) then relaxed it for up to 12 steps, towards 0.12 eV/Å. Atoms tagged 0 stayed where the potentials put them, and those tagged 2 moved as one body. The undoped stacks' and crystalline oxides' values were calculated beforehand in the DFT code, with the same PAW files. A threshold shift is the vacuum step of a blank, which is the same stack with a layer of HfO₂, less this stack's.", "check_against_measurements": "This method missed its check: for six elements, differences between mean shifts were 0.32 V off, where 0.25 was allowed and predicting no change gives 0.44. That supports a large change's direction, and not its size. The other quantities are unchecked. No measured shift was compared for Be. No measured shift was compared for U.", "limits": "There is no silicon channel, gate metal or fixed charge, and the layer was put at the interface by hand. The potentials have no explicit long-range electrostatics. PET-MAD's energies favour large dipoles more than r²SCAN's do, so it probably exaggerates differences between layers. The slab's free faces can set its gap. The melt's height is fixed by an assumed volume for each oxide, which the added thickness mostly repeats.", "note": "This is one small glass. Its step scatters from glass to glass by 0.6 to 1.2 V, depending on the layer, so only the mean of many is a prediction. A state's shares are as the DFT code divides it among the atoms, and another division would give other shares.", "zero_of_the_shifts": "The blank only adds HfO₂ to HfO₂, which should shift nothing, yet its vacuum step lies 0.26 ± 0.05 V from that of the stack with no layer, for an unknown cause. So the zero of these shifts is unsure by about that much, and those from the blank were mostly more negative than the measured ones. This layer's mean shift is negative from the blank and positive from the stack with no layer, so the calculation doesn't show which way it moves a threshold.", "threshold_shift_of_all_cells_V": {"mean": -0.044, "standard_error": 0.062, "cells": 123, "mean_from_the_stack_with_no_layer": 0.228}, "r2SCAN": {"vacuum_step_hafnia_less_silica_eV": -1.214, "slab_gap_eV": 1.747, "highest_filled_state_shares": {"O": 0.95, "Si": 0.0, "Hf": 0.04, "U": 0.01, "Be": 0.0}, "lowest_empty_state_shares": {"O": 0.08, "Si": 0.0, "Hf": 0.0, "U": 0.92, "Be": 0.0}, "threshold_shift_V": -0.682, "largest_force_left_eV_per_angstrom": 0.063, "dopants": {"Be": {"effective_coordination_number": 2.65, "oxygen_bond_angstrom": 1.536, "share_of_its_oxygens_on_Si": 0.83, "share_of_its_oxygens_on_Hf": 0.33}, "U": {"effective_coordination_number": 4.59, "oxygen_bond_angstrom": 2.021, "share_of_its_oxygens_on_Si": 0.52, "share_of_its_oxygens_on_Hf": 0.28}}, "Si_O_Si_bridges": 35, "oxygens_on_one_Si": 27, "O_O_bonds": 0}, "structure_from_the_learned_potentials": {"cell_angstrom": [10.5, 10.5, 30.0], "elements": "O O O O Si Si O Si Si Si Si O O Si O O O O Si O O O Si O O O Si Si O Si Si Si Si O O O O Si O O O Si O Si O O O O Si O O O O O O Si Si O Si O O O O O Si O O O O Si O O Hf O O O O O O O O O O O O O O Hf O Hf O Hf O O Hf O O O O O Hf Hf O Hf O O O O O Hf O Hf Hf Hf O Hf O Hf O Hf O O O O O O Hf Hf Hf O Hf O O O Hf Hf Hf O O O O Hf Hf O U O O O U O O O O O Be U O O O Be O O U O O O O O O U O U", "tags": "1110011010111111010010010010010001010111011110111000001101001110101001011121111211222112221122121211212122222221122212121212111222121121211211121111111111111111111111111111", "positions_angstrom": [[0.152, 1.533, 14.157], [10.106, 7.323, 11.379], [8.223, 0.791, 19.204], [1.158, 9.436, 7.344], [10.282, 9.322, 8.151], [4.07, 3.859, 17.614], [1.849, 0.705, 15.838], [3.871, 9.848, 6.659], [8.176, 10.071, 16.021], [7.702, 5.45, 6.61], [3.205, 0.577, 9.221], [2.854, 0.56, 10.828], [1.715, 1.232, 8.877], [9.332, 8.616, 10.81], [5.088, 2.82, 11.429], [10.269, 5.598, 13.313], [6.388, 6.367, 6.411], [8.106, 8.73, 16.972], [8.786, 3.986, 9.003], [4.925, 8.612, 6.489], [1.564, 5.547, 11.231], [4.45, 1.598, 8.98], [5.206, 7.167, 7.172], [5.634, 1.951, 14.342], [5.641, 7.363, 8.737], [8.546, 9.056, 5.571], [4.092, 9.034, 16.994], [4.771, 2.083, 7.467], [7.656, 3.997, 5.876], [1.311, 4.483, 9.984], [1.164, 9.407, 5.733], [3.706, 4.853, 8.067], [9.131, 0.048, 5.974], [4.798, 4.773, 9.259], [3.899, 6.18, 7.131], [7.776, 3.559, 10.178], [9.299, 10.493, 7.603], [9.794, 5.743, 14.854], [7.071, 0.385, 16.853], [6.548, 4.713, 13.127], [9.624, 7.906, 7.69], [0.309, 1.219, 15.743], [3.702, 5.397, 17.104], [0.623, 6.495, 12.292], [2.994, 2.678, 14.082], [0.422, 7.996, 5.325], [9.106, 3.038, 12.361], [4.366, 5.8, 12.39], [5.601, 6.017, 13.467], [3.931, 3.467, 7.235], [6.352, 2.299, 7.335], [4.395, 0.877, 6.424], [0.125, 0.099, 5.267], [2.744, 9.601, 5.474], [10.364, 9.316, 9.753], [1.5, 1.504, 10.506], [9.46, 7.758, 6.054], [7.049, 0.846, 12.173], [7.792, 2.586, 6.681], [8.871, 6.288, 5.834], [1.945, 7.144, 12.932], [8.179, 2.069, 14.577], [5.733, 8.733, 10.987], [8.246, 1.367, 5.692], [6.499, 7.656, 10.066], [8.867, 2.793, 7.892], [10.264, 4.453, 9.493], [2.251, 5.004, 8.766], [7.91, 5.144, 8.216], [4.855, 6.313, 16.411], [3.472, 9.816, 8.247], [0.172, 1.049, 11.236], [1.485, 2.363, 18.629], [8.598, 9.54, 21.155], [1.505, 9.507, 24.73], [9.721, 0.08, 16.109], [5.08, 8.823, 18.254], [1.758, 3.098, 10.667], [5.787, 2.59, 20.871], [6.748, 6.009, 24.733], [0.448, 7.702, 19.04], [0.41, 4.378, 18.742], [1.82, 7.757, 22.913], [9.563, 9.512, 24.68], [9.559, 6.016, 24.688], [5.348, 3.847, 18.722], [0.436, 2.505, 20.452], [5.6, 0.759, 24.302], [4.35, 4.266, 22.72], [8.192, 6.012, 23.211], [5.578, 6.137, 20.286], [4.615, 7.936, 20.591], [4.35, 0.759, 22.715], [7.075, 4.261, 22.917], [7.226, 6.076, 19.021], [7.074, 0.76, 22.917], [3.1, 5.816, 21.095], [4.306, 6.019, 24.678], [8.409, 6.028, 21.019], [0.395, 0.535, 18.826], [5.604, 4.261, 24.305], [4.469, 0.83, 20.566], [7.074, 7.761, 22.919], [4.41, 4.172, 20.621], [1.823, 0.759, 22.913], [9.602, 0.761, 22.727], [9.562, 2.51, 24.682], [6.748, 9.511, 24.733], [1.82, 4.263, 22.907], [2.938, 9.508, 23.197], [4.307, 9.512, 24.67], [9.681, 0.766, 20.596], [9.474, 4.283, 17.191], [0.357, 0.759, 24.308], [9.601, 4.263, 22.728], [5.599, 7.76, 24.305], [6.213, 7.507, 13.423], [0.358, 4.26, 24.308], [3.01, 2.655, 17.225], [0.355, 7.758, 24.311], [7.807, 7.95, 19.388], [1.504, 6.006, 24.731], [0.54, 9.513, 20.85], [1.504, 2.513, 24.724], [2.848, 0.804, 19.225], [3.276, 2.523, 21.126], [7.02, 2.463, 19.27], [2.94, 6.01, 23.2], [8.19, 9.511, 23.209], [4.307, 2.511, 24.669], [9.752, 4.216, 20.624], [6.748, 2.51, 24.729], [3.248, 9.538, 21.059], [8.259, 4.235, 19.207], [8.192, 2.51, 23.208], [9.516, 7.773, 20.611], [2.939, 2.512, 23.195], [8.505, 4.722, 15.255], [8.455, 2.501, 21.065], [9.602, 7.758, 22.727], [4.278, 7.771, 16.015], [1.802, 5.945, 19.492], [6.905, 9.778, 18.613], [4.349, 7.759, 22.717], [9.136, 1.269, 12.717], [0.314, 5.116, 15.942], [8.031, 8.166, 9.933], [5.658, 0.982, 18.912], [3.71, 1.451, 15.158], [8.815, 6.168, 17.633], [4.688, 10.118, 13.568], [5.232, 5.623, 14.994], [6.654, 6.16, 10.77], [0.18, 2.418, 16.909], [2.922, 6.22, 12.254], [6.837, 3.283, 15.213], [5.772, 9.549, 20.582], [8.853, 9.545, 12.046], [6.137, 6.307, 17.366], [8.785, 7.376, 16.624], [2.935, 4.161, 19.1], [2.523, 9.169, 17.396], [5.936, 4.317, 10.987], [7.748, 9.925, 14.455], [5.067, 3.347, 16.306], [4.432, 10.458, 16.249], [0.415, 5.929, 20.873], [7.693, 3.1, 17.133], [2.992, 7.615, 19.371], [1.718, 9.435, 19.235], [9.337, 7.228, 15.217], [6.364, 9.578, 12.863]]}, "structure_after_r2SCAN": {"cell_angstrom": [10.5, 10.5, 30.0], "elements": "O O O O Si Si O Si Si Si Si O O Si O O O O Si O O O Si O O O Si Si O Si Si Si Si O O O O Si O O O Si O Si O O O O Si O O O O O O Si Si O Si O O O O O Si O O O O Si O O Hf O O O O O O O O O O O O O O Hf O Hf O Hf O O Hf O O O O O Hf Hf O Hf O O O O O Hf O Hf Hf Hf O Hf O Hf O Hf O O O O O O Hf Hf Hf O Hf O O O Hf Hf Hf O O O O Hf Hf O U O O O U O O O O O Be U O O O Be O O U O O O O O O U O U", "tags": "1110011010111111010010010010010001010111011110111000001101001110101001011121111211222112221122121211212122222221122212121212111222121121211211121111111111111111111111111111", "positions_angstrom": [[0.02, 1.492, 14.284], [10.056, 7.334, 11.42], [8.184, 0.727, 19.315], [1.158, 9.436, 7.344], [10.282, 9.322, 8.151], [4.006, 3.817, 17.753], [1.792, 0.663, 15.89], [3.871, 9.848, 6.659], [8.129, 10.004, 16.11], [7.702, 5.45, 6.61], [3.187, 0.587, 9.21], [2.825, 0.564, 10.818], [1.695, 1.252, 8.871], [9.3, 8.606, 10.787], [5.127, 2.827, 11.435], [10.206, 5.57, 13.329], [6.388, 6.367, 6.411], [8.035, 8.646, 17.03], [8.786, 3.986, 9.003], [4.925, 8.612, 6.489], [1.522, 5.565, 11.243], [4.45, 1.598, 8.98], [5.206, 7.167, 7.172], [5.538, 1.981, 14.398], [5.641, 7.363, 8.737], [8.546, 9.056, 5.571], [4.04, 9.006, 17.099], [4.771, 2.083, 7.467], [7.656, 3.997, 5.876], [1.304, 4.5, 9.985], [1.164, 9.407, 5.733], [3.706, 4.853, 8.067], [9.131, 0.048, 5.974], [4.769, 4.768, 9.296], [3.899, 6.18, 7.131], [7.782, 3.576, 10.191], [9.299, 10.493, 7.603], [9.739, 5.694, 14.881], [7.029, 0.329, 16.937], [6.463, 4.715, 13.165], [9.624, 7.906, 7.69], [0.244, 1.156, 15.865], [3.656, 5.342, 17.197], [0.564, 6.485, 12.322], [2.896, 2.694, 14.31], [0.422, 7.996, 5.325], [9.027, 2.976, 12.358], [4.291, 5.821, 12.442], [5.509, 6.003, 13.533], [3.931, 3.467, 7.235], [6.352, 2.299, 7.335], [4.395, 0.877, 6.424], [0.125, 0.099, 5.267], [2.744, 9.601, 5.474], [10.349, 9.321, 9.761], [1.48, 1.517, 10.504], [9.46, 7.758, 6.054], [7.01, 0.84, 12.316], [7.792, 2.586, 6.681], [8.871, 6.288, 5.834], [1.868, 7.142, 12.98], [8.064, 2.057, 14.604], [5.8, 8.745, 11.013], [8.246, 1.367, 5.692], [6.505, 7.654, 10.056], [8.867, 2.793, 7.892], [10.257, 4.46, 9.498], [2.251, 5.004, 8.766], [7.91, 5.144, 8.216], [4.796, 6.27, 16.504], [3.472, 9.816, 8.247], [0.152, 1.101, 11.278], [1.433, 2.293, 18.769], [8.562, 9.48, 21.266], [1.494, 9.444, 24.853], [9.67, 0.011, 16.23], [5.034, 8.792, 18.348], [1.748, 3.112, 10.669], [5.766, 2.533, 20.997], [6.736, 5.946, 24.856], [0.415, 7.646, 19.187], [0.358, 4.33, 18.833], [1.808, 7.694, 23.036], [9.552, 9.449, 24.804], [9.548, 5.953, 24.811], [5.297, 3.771, 18.837], [0.392, 2.457, 20.56], [5.589, 0.696, 24.425], [4.339, 4.203, 22.843], [8.181, 5.949, 23.334], [5.558, 6.082, 20.37], [4.592, 7.857, 20.725], [4.339, 0.696, 22.838], [7.064, 4.198, 23.04], [7.201, 6.021, 19.102], [7.063, 0.697, 23.04], [3.086, 5.763, 21.21], [4.295, 5.956, 24.801], [8.378, 5.961, 21.113], [0.366, 0.459, 18.953], [5.593, 4.198, 24.428], [4.45, 0.777, 20.69], [7.063, 7.698, 23.043], [4.38, 4.116, 20.746], [1.812, 0.696, 23.036], [9.591, 0.698, 22.85], [9.55, 2.447, 24.805], [6.738, 9.448, 24.856], [1.809, 4.2, 23.03], [2.927, 9.445, 23.32], [4.296, 9.449, 24.793], [9.633, 0.707, 20.72], [9.453, 4.227, 17.254], [0.346, 0.696, 24.431], [9.59, 4.2, 22.851], [5.588, 7.697, 24.429], [6.155, 7.486, 13.496], [0.347, 4.197, 24.432], [2.946, 2.609, 17.345], [0.344, 7.695, 24.434], [7.791, 7.889, 19.474], [1.493, 5.942, 24.854], [0.506, 9.457, 20.989], [1.493, 2.45, 24.847], [2.815, 0.753, 19.344], [3.245, 2.471, 21.226], [6.979, 2.402, 19.397], [2.929, 5.948, 23.323], [8.179, 9.448, 23.332], [4.296, 2.448, 24.792], [9.696, 4.164, 20.736], [6.737, 2.447, 24.852], [3.208, 9.479, 21.156], [8.199, 4.17, 19.298], [8.181, 2.447, 23.331], [9.477, 7.716, 20.737], [2.928, 2.449, 23.318], [8.426, 4.697, 15.266], [8.426, 2.443, 21.177], [9.591, 7.694, 22.85], [4.212, 7.733, 16.126], [1.76, 5.891, 19.629], [6.867, 9.714, 18.712], [4.338, 7.696, 22.84], [9.102, 1.228, 12.767], [0.253, 5.016, 15.947], [8.039, 8.128, 9.878], [5.625, 0.924, 19.031], [3.662, 1.46, 15.332], [8.778, 6.101, 17.69], [4.669, 10.059, 13.619], [5.156, 5.593, 15.064], [6.633, 6.188, 10.813], [0.129, 2.346, 17.026], [2.85, 6.239, 12.288], [6.763, 3.292, 15.28], [5.739, 9.473, 20.691], [8.756, 9.542, 12.005], [6.088, 6.245, 17.444], [8.741, 7.31, 16.687], [2.906, 4.12, 19.208], [2.477, 9.15, 17.524], [5.95, 4.333, 11.002], [7.758, 9.873, 14.515], [5.008, 3.266, 16.43], [4.4, 10.416, 16.34], [0.387, 5.85, 21.006], [7.66, 3.082, 17.161], [2.964, 7.552, 19.483], [1.704, 9.375, 19.396], [9.306, 7.173, 15.281], [6.337, 9.537, 12.932]]}, "run_times": ["melt and quench of 2 cells with the learned potential PET-MAD, 64 runs (172 atoms): 2,895 to 4,950 s each on 4 vCPUs (AMD EPYC, Intel Xeon).", "r²SCAN relaxation, 128 runs (172 atoms): 465 to 4,455 s each on 16 vCPUs (AMD EPYC, Intel Xeon).", "HSE06 single point, 4 runs (172 atoms): 569 to 924 s each on 16 vCPUs (AMD EPYC)."]}